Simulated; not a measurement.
{"formula": "TaRh3", "space_group": "Pm-3m", "property": "relaxed structure and ground state", "method": {"name": "PBE0", "program": "dft", "in_general": "The crystal is relaxed with density functional theory in a plane-wave PAW code, using PBE0, a hybrid functional with a quarter of exact exchange, with spin. DFT starts from a learned potential's guess (PET-MAD or PET-OMat) where that lies near the starting structure, and from the starting structure too where the guess goes far. A few collinear magnetic orders are tried wherever a moment survives, and the relaxation keeps the starting symmetry unless such an order lowers it. All this is at 0 K, for perfectly ordered crystals, without zero-point energy, spin–orbit coupling, a Hubbard U or long-range dispersion forces. Here r²SCAN relaxes each crystal first and searches its magnetic orders. PBE0 then relaxes it again on a coarser k-mesh, and its energy is corrected to the usual mesh by the change that r²SCAN shows between the two. In HSE06, where we tested it, that leaves an error of about 2 meV per atom in an insulator, and up to 20 in a metal. Where both functionals give a crystal no moments and a gap of over 0.15 eV, and r²SCAN shows that the coarser mesh displaces its structure, that is corrected in the same way."}, "notes": ["PBE0 began from r²SCAN's result, and ran on a coarser k-mesh. Its energy is corrected to the usual mesh by the change that r²SCAN shows between the two, which in a metal leaves it uncertain by 5 to 20 meV per atom."], "values": {"volume_Å3_per_atom": 14.27, "density_g_per_cm3": 14.24, "formation_energy_eV_per_atom": -0.846, "band_gap_eV": 0.0, "magnetic_order": "ferromagnetic", "net_spin_moment_μB_per_formula_unit": 0.14, "largest_atomic_spin_moment_μB": 0.06}, "structure": {"cell": {"a": 3.85}, "sites": [["Ta", "1a", 0, 0, 0], ["Rh", "3c", 0, 0.5, 0.5]], "relaxed_in": "PBE0", "starting_structure": "a measured one from the Crystallography Open Database", "before_relaxation": {"space_group": "Pm-3m", "cell": {"a": 3.86}, "sites": [["Ta", "1a", 0, 0, 0], ["Rh", "3c", 0, 0.5, 0.5]]}}, "measured": ["Measured at an unlisted temperature: a = 3.860 Å (Transactions of the American Institute of Mining, Metallurgical and Petroleum Engineers 215, 976, 1959; COD 1537859). The relaxed volume is 0.8% smaller."], "notes_on_the_results": {"notes": ["Relaxed TaRh₃: space group Pm-3m, 4 atoms in the primitive cell, 14.27 Å³ per atom, 14.24 g/cm³", "Neighbours: Ta has 12 Rh at 2.72 Å [cuboctahedron]. Rh has 4 Ta at 2.72 Å and 8 Rh at 2.72 Å [cuboctahedron]. The shortest Ta–Ta distance is 3.85 Å.", "Formation energy: −0.846 eV per atom, from bcc Ta (space group Im-3m) and fcc Rh (space group Fm-3m).", "Magnetism: ferromagnetic, with a net moment of 0.14 μB per formula unit (μ₀M = 0.029 T). The moments within atomic spheres, whose radii are about 0.4 of each atom's shortest bond and so grow with it, are Rh 0.06 μB. r²SCAN gives smaller moments or none. These came from a start with parallel high spins in PBE0, which ended 1 meV per atom below its run from r²SCAN's state, before any atom moved. Opposed spins of that size weren't tried, so they may lie lower.", "r²SCAN had relaxed the crystal to 14.42 Å³ per atom.", "Band gap (PBE0): none, so it is a metal."]}, "run_times": {"this_calculation": ["r²SCAN single point, 10 runs (4 atoms): from 4 s (9×9×9 k-mesh, light settings) to 13 s (3,456 k-points, spin-polarised) on 4 vCPUs, summing to 67 s.", "r²SCAN relaxation, 2 runs (4 atoms): 5 s (686 k-points, 5 steps) and 12 s (3,456 k-points, 4 steps) on 4 vCPUs.", "PBE0 single point, 3 runs (4 atoms, 500 k-points): from 30 s to 2.1 min (spin-polarised) on 16 vCPUs, summing to 3.9 min.", "PBE0 relaxation, 2 runs (4 atoms, 500 k-points): 1.7 min (6 steps) and 4.5 min (spin-polarised, 4 steps) on 16 vCPUs (Intel Xeon).", "Together these used 2.8 vCPU-hours."]}}